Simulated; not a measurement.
{"formula": "KNbSe2", "space_group": "P6_3/mmc", "property": "spin–orbit splittings at the band edges", "method": {"name": "r²SCAN with spin–orbit coupling", "program": "dft", "known_error": "In our tests on 11 semiconductors with no atom heavier than tellurium, r²SCAN's split-off energies were typically 5% under the measured ones (in Carrier and Wei, arXiv:cond-mat/0403409), while its gaps are usually too narrow, and its spin splittings have had only one test against measurement (Sakano et al., arXiv:1205.3005)."}, "notes": ["The bands, and so the gap, were made self-consistent with spin–orbit coupling, with no atom moved.", "The crystal has an inversion, which with time reversal keeps every level twofold, so no band's spins are split.", "Coordinates of k are in the reciprocal axes of the conventional cell."], "values": {"r²SCAN_gap_without_the_coupling_eV": 0.87, "r²SCAN_gap_with_the_coupling_eV": 0.87, "valence_top_at": "Γ", "conduction_bottom_at": "near k = (0.14, 0.13, 0)", "valence_spin_splitting_meV": 0, "valence_spin_splitting_coefficient_α_eV_Å": 0, "conduction_spin_splitting_meV": 0, "conduction_spin_splitting_coefficient_α_eV_Å": 0}, "structure": {"cell": {"a": 3.614, "c": 16.232}, "sites": [["K", "2a", 0, 0, 0], ["Nb", "2b", 0, 0, 0.25], ["Se", "4f", "1/3", "2/3", 0.1501]], "relaxed_in": "r²SCAN", "starting_structure": "a calculated one from the Materials Project"}, "ground_state": {"method": "r²SCAN", "program": "dft", "energy_above_hull_meV_per_atom": 28, "magnetic_order": "none"}, "notes_on_the_results": {"notes": ["Without the coupling, neither edge is a threefold level that lies clear of the other bands, so no split-off energy is given.", "The remaining notes are on the crystal's structure and ground state.", "At its size, the gap in r²SCAN is typically 20 to 40% too narrow, by our tests, and can be under half the real one."]}, "run_times": {"this_property": ["r²SCAN+SOC single point with band energies (8 atoms, 128 k-points, with a search for the band edges over many further k-points): 10 s on 16 vCPUs (Intel Xeon)."]}}